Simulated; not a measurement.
{"formula": "Cd4OS3", "space_group": "Pmn2_1", "property": "Pockels effect", "method": {"name": "r²SCAN perturbation theory for χ⁽²⁾, the Raman tensors, the Born charges and the vibrations at Γ, in a clamped cell at 0 K and at low optical frequency", "program": "The DFT code, with our own scripts for combining those by Veithen, Gonze and Ghosez's formula", "known_error": "In our tests on three crystals whose gaps in r²SCAN are under 1.5 eV, CdSe's r was 0.9 times the measured one, GaAs's 1.4 times, and CuCl's had the wrong sign."}, "notes": ["r is in Voigt's notation, with x, y and z along a, b and c. Symmetry gives the entries that aren't listed, and all change sign in the inverted crystal.", "Each largest value is over all polarisations of the light and directions of the field. The field's sense, which isn't given, is the one that makes r positive, and its parts' signs follow that.", "A field E changes the refractive index n by −n³rE/2.", "The remaining notes are on the crystal's structure and ground state.", "The gap of an oxide of Zn, Cd, In or tetravalent Sn in r²SCAN is often half the real one."], "values": {"largest_r_pm_per_V": 0.82, "largest_n3r_pm_per_V": 11.1, "largest_n3r_over_the_permittivity_along_the_field_pm_per_V": 1.08, "of_the_largest_r": {"light_polarised": "along c", "field": "along c", "electrons_part_pm_per_V": -0.12, "ions_part_pm_per_V": 0.94, "clamped_permittivity_along_the_field": 10.3, "vibrations_that_give_most": [{"frequency_cm-1": 226, "part_pm_per_V": 0.52, "kinetic_energy": "80% on S and 19% on Cd"}, {"frequency_cm-1": 407, "part_pm_per_V": 0.2, "kinetic_energy": "93% on O"}, {"frequency_cm-1": 87, "part_pm_per_V": 0.12, "kinetic_energy": "92% on Cd"}]}, "r_pm_per_V": {"r33": 0.82, "r51": -0.55, "r23": -0.49, "r42": -0.49, "r13": -0.47}, "electrons_parts_pm_per_V": {"r33": -0.12, "r51": 0.0, "r23": -0.01, "r42": -0.01, "r13": 0.0}, "ions_parts_pm_per_V": {"r33": 0.94, "r51": -0.55, "r23": -0.48, "r42": -0.47, "r13": -0.47}, "refractive_indices_for_light_polarised": {"along a": 2.349, "along b": 2.359, "along c": 2.381}}, "structure": {"cell": {"a": 8.03, "b": 6.96, "c": 6.507}, "sites": [["Cd", "2a", 0, 0.1262, 0], ["Cd", "2a", 0, 0.8214, 0.4485], ["Cd", "4b", 0.2285, 0.6793, 0.0023], ["O", "2a", 0, 0.8263, 0.1096], ["S", "2a", 0, 0.1543, 0.6091], ["S", "4b", 0.2465, 0.3294, 0.1117]], "relaxed_in": "r²SCAN", "starting_structure": "a calculated one from the Alexandria database"}, "ground_state": {"method": "r²SCAN", "program": "dft", "energy_above_hull_meV_per_atom": 37, "magnetic_order": "none"}, "notes_on_the_results": {"notes": ["The electrons' response keeps r²SCAN's own gap, which is about 1.1 eV on its k-mesh, though a mesh can miss the band edges. The cell is clamped, as above its acoustic resonances, so the part that a piezoelectric strain adds is left out.", "The product n³r is largest for about the same light and field as r.", "The ratio of n³r to the clamped permittivity along the field is largest for about the same light and field as r."]}, "run_times": {"this_property": ["r²SCAN DFPT Raman tensors and χ⁽²⁾ with their ground state (16 atoms, 48 k-points, 504-point k-mesh for the density and further k-points of its own for the field's response): 29 min on 16 vCPUs (AMD EPYC).", "r²SCAN DFPT Γ-point phonons, permittivity and Born charges with their ground state (16 atoms, 72 k-points, 336-point k-mesh for the density and further k-points of its own for the field's response): 6.7 min on 16 vCPUs (AMD EPYC).", "Together these used 9.6 vCPU-hours."]}}